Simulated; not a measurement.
{"formula": "YAg3", "space_group": "I4/mmm", "property": "optical response and colour of a metal", "method": {"name": "r²SCAN", "program": "dft", "known_error": "In our tests on 21 metals, its reflectance near 633 nm missed the measured one by 4 percentage points in the median, but by 19 to 28 in copper, TiN and AuAl₂, and in an earlier test by 38 in VN."}, "notes": ["The spectrum is that of independent particles, without local fields or spin–orbit coupling. The free electrons' damping isn't calculated, but taken as 0.1 eV. The transitions between bands are smeared by 0.1 eV, and their lifetimes, which would smooth peaks and dips, are left out.", "A reflectance is a flat surface's at normal incidence, and the colour is that of its mirror reflection in daylight. They and ε are means over polarisations. The film is free-standing and has that mean ε, and the sunlight is AM1.5G. The sphere is far smaller than the wavelength, and a value for a range is a mean over photon energy.", "r²SCAN puts the filled d bands of Ag too high, so any transitions from them begin too low, in a true metal by some tenths of an eV.", "The lowest plasmon is taken as the first energy at which ε₁ rises through zero with an ε₂ under 2, or under 5 if that zero is sharp. The strongest peak of energy loss can lie far higher. Over 8 eV ε₁ often grazes zero, so the plasmon can be many eV wide, and another zero could have counted. Its energy hasn't been tested against measurement."], "values": {"unscreened_plasma_energy_of_free_electrons_eV": 5.14, "least_unscreened_plasma_energy_over_polarisations_eV": 4.18, "polarisation_of_plasmon_and_onset": "across c", "lowest_plasmon_eV": 10.11, "interband_onset_eV": null, "reflectance_percent": {"450 nm": 47, "550 nm": 58, "633 nm": 58, "650 nm": 58}, "permittivity_at_633_nm": {"ε1": -4.8, "ε2": 9.7}, "interband_ε2": {"0.5 eV": 62, "0.75 eV": 44, "1 eV": 34, "1.25 eV": 15, "1.5 eV": 7.5, "2 eV": 9.2, "3 eV": 6.1, "5 eV": 7.1}, "plasmonic_quality_−ε1/ε2_at_633_nm": 0.49, "colour_CIELAB": {"L*": 80, "a*": -3, "b*": 11, "C*": 11}, "sunlight_absorbed_by_an_opaque_piece_percent": 35, "daylight_through_a_10_nm_film_percent": 43, "width_of_hyperbolic_range_eV": 0.0, "absorption_of_a_small_sphere_in_water_um2_per_um3": {"400 to 700 nm": 32, "700 to 1350 nm": 6.0}, "mean_interband_ε2_from_800_to_2500_nm": 31}, "structure": {"cell": {"a": 4.432, "c": 8.199}, "sites": [["Y", "2a", 0, 0, 0], ["Ag", "2b", 0, 0, 0.5], ["Ag", "4d", 0, 0.5, 0.25]], "relaxed_in": "r²SCAN", "starting_structure": "a calculated one from the Materials Project"}, "ground_state": {"method": "r²SCAN", "program": "dft", "energy_above_hull_meV_per_atom": 52, "magnetic_order": "none"}, "notes_on_the_results": {"notes": ["The free electrons' plasma energy is 5.14 eV (5.6 across c and 4.2 along c). The plasmon is given for light polarised across c, where the crystal conducts best. That polarisation's ε₁ first rises through zero at 3.19 eV, but with an ε₂ of 4.7 that is too damped to count as a plasmon. With such a loss a zero counts only if its width is under a fifth of its energy, and this one's width is 2.57 eV. The lowest zero that is sharp, or has little loss, is the plasmon at 10.11 eV.", "Up to 8 eV, the mean ε₂ of the transitions between bands has a local peak of 9.2 at 2.0 eV. For light polarised across c, the ε₂ of the transitions between bands is already over 1 at 0.3 eV, the lowest energy that is looked at, so no onset is given. A clear window, in which it stays under 1 just above the plasmon, is looked for only where the plasmon lies under 5 eV.", "At 633 nm, by axis, ε is −9.4 + 9.0i across c and 4.5 + 11i along c. Depending on the polarisation, it reflects 68% across c and 38% along c, a contrast of 29 points by the unrounded values.", "Between 0.5 and 5 eV, a small sphere of it in water absorbs with its most prominent peak at 2.85 eV, where its cross-section for each volume is 52 μm² per μm³ and ε is −2.4 + 4.3i for the polarisation that absorbs most. By 5 eV that cross-section has risen further, to 64. The sphere's plasmon needs ε₁ near −3.5 and a small ε₂.", "From 1.59 eV to 3.18 eV, ε₁ is negative for one polarisation and positive for another, and that is the widest of several such stretches. But to count as hyperbolic it has to be larger in size than ε₂ in both, and no such range is 0.05 eV wide. Within that stretch it comes nearest at 1.80 eV, where ε is −11 + 8.3i across c and 4.4 + 9.4i along c.", "The remaining notes are on the crystal's structure and ground state.", "Another structure of this formula, one built by analogy with a form of YAu₃, in space group Pmmn, lies 40 meV per atom below the crystal."]}, "run_times": {"this_property": ["r²SCAN single point with independent-particle optics (4 atoms, 800 k-points, 400-point k-mesh for the optics, 64 bands, k·p interpolation between the k-points): 30 s on 4 vCPUs (Intel Xeon)."]}}